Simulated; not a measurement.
{"material": "amorphous Ti₀.₆Si₀.₄O₁.₄₅N₀.₃₆ on InP", "family": "amorphous insulators on silicon, germanium and other cubic channels", "design": {"channel": "InP", "host": "Ti", "guest": "Si", "share": 0.4, "nitrogen": 0.2}, "what": "one cell of amorphous Ti₀.₆Si₀.₄O₁.₄₅N₀.₃₆", "formula": "Ti24N14O59Si16", "method": "Quenched from the melt with the learned potential PET-MAD, which also gave the vibrations, and relaxed with its cell in r²SCAN (our DFT code). The gap with vibrations is from one snapshot, so its difference from the gap at rest is noisy. A gap is at Γ. It passes over one filled level for every 20 anions, and up to as many empty ones that are spread over fewer than ten atoms. The optical permittivity is from r²SCAN in VASP.", "check_against_measurements": {"summary": "This method failed its check, against internal photoemission from one group on 12 channels and photoemission from seven groups on silicon. Between channels, a change in the insulator's conduction edge over the channel's valence edge was 0.68 eV off (root mean square), where 0.5 was allowed and predicting no change gives 0.70. A change of insulator was 0.69 eV off for electrons, against 0.64, and 0.87 for holes, against 0.92. Without silica, both were about twice as far off as predicting no change. Against internal photoemission, the conduction edges of insulators other than silica lay 0.5 eV too low on silicon, on average, and 0.5 eV too high on germanium. Barriers for holes were 0.7 eV too high on average, and Al₂O₃'s and HfO₂'s on silicon 0.9 to 2.3 eV too high. Nine of the alloy channels weren't compared, SiGe among them. The channel's gap, which the barrier for electrons subtracts, is unchecked, as are the density, the permittivity and the bonds.", "properties": {}}, "caveats": ["By our own rule, a cell is partly crystallised if its cations' strongest Bragg peak is over half a perfect crystal's. Glassy ones have 0.15 to 0.4 of it, and some lie between.", "The hybrid's gaps of these glasses can miss those of real films by about 2 eV either way. Silica's is 9.9 eV against a measured 8.9 (Afanas'ev and Stesmans, 2000)."], "quench_ps": 13.8, "partly_crystallised": false, "density_g_cm3": 2.816, "optical_permittivity_zz": 3.699, "gap_ev": {"r2scan": 2.691, "hse06": 3.66, "dielectric_dependent_pbe0": 4.599, "dielectric_dependent_pbe0_with_vibrations": 4.76}, "cations": {"Si": {"anions_around": 4.0, "median_bond_angstrom": 1.632}, "Ti": {"anions_around": 4.792, "median_bond_angstrom": 1.888}}, "largest_force_left_ev_angstrom": 0.062, "structure_from_learned_potential": {"lattice_angstrom": [[11.695, 0.0, 0.0], [0.0, 11.695, 0.0], [0.0, 0.0, 11.695]], "sites_fractional": [["O", 0.0333, 0.9341, 0.0241], ["Si", 0.0192, 0.316, 0.0638], ["Ti", 0.9842, 0.5632, 0.0049], ["O", 0.6969, 0.1496, 0.4743], ["O", 0.8227, 0.4648, 0.6676], ["O", 0.5363, 0.6523, 0.7351], ["Ti", 0.8411, 0.517, 0.5221], ["Ti", 0.2584, 0.1809, 0.4638], ["O", 0.3036, 0.4667, 0.1734], ["Ti", 0.3926, 0.5509, 0.7536], ["O", 0.8692, 0.5839, 0.3229], ["O", 0.2328, 0.9224, 0.8512], ["Ti", 0.6976, 0.9235, 0.0097], ["Ti", 0.843, 0.4566, 0.239], ["Ti", 0.8904, 0.7303, 0.389], ["O", 0.2652, 0.8623, 0.0946], ["N", 0.3715, 0.2516, 0.0734], ["N", 0.002, 0.7119, 0.9473], ["O", 0.0798, 0.6715, 0.7069], ["O", 0.5612, 0.4196, 0.0382], ["O", 0.9151, 0.5538, 0.8442], ["O", 0.0294, 0.3353, 0.7013], ["Ti", 0.596, 0.4131, 0.3396], ["N", 0.4225, 0.9052, 0.7132], ["O", 0.7362, 0.7793, 0.4482], ["N", 0.7313, 0.2719, 0.0684], ["N", 0.0046, 0.4604, 0.4999], ["O", 0.8244, 0.838, 0.0187], ["Ti", 0.3502, 0.3256, 0.2189], ["Ti", 0.9157, 0.4081, 0.7934], ["O", 0.2413, 0.0487, 0.6642], ["O", 0.7738, 0.0601, 0.0537], ["O", 0.4244, 0.5008, 0.6036], ["Ti", 0.8239, 0.1903, 0.9376], ["Si", 0.5319, 0.5476, 0.9878], ["O", 0.2446, 0.6755, 0.2188], ["O", 0.1222, 0.8745, 0.5628], ["Ti", 0.2352, 0.336, 0.7322], ["Ti", 0.7644, 0.8024, 0.6036], ["O", 0.7858, 0.3658, 0.3862], ["Si", 0.1985, 0.5484, 0.2061], ["Si", 0.3177, 0.9892, 0.7651], ["Ti", 0.5715, 0.9651, 0.7311], ["O", 0.2243, 0.8714, 0.3174], ["O", 0.8474, 0.0891, 0.8148], ["O", 0.5094, 0.6442, 0.0832], ["O", 0.8308, 0.9411, 0.63], ["Si", 0.2909, 0.8039, 0.2174], ["O", 0.0942, 0.553, 0.114], ["O", 0.2267, 0.2757, 0.8756], ["Ti", 0.5306, 0.2551, 0.0681], ["Si", 0.1265, 0.0079, 0.596], ["N", 0.8002, 0.3397, 0.8748], ["N", 0.0526, 0.6921, 0.4055], ["O", 0.2629, 0.2456, 0.33], ["Si", 0.1969, 0.6124, 0.6674], ["Si", 0.5005, 0.3912, 0.6332], ["O", 0.9519, 0.2365, 0.4989], ["Si", 0.0988, 0.5576, 0.4416], ["Ti", 0.6756, 0.571, 0.7642], ["N", 0.5045, 0.3212, 0.252], ["Si", 0.9497, 0.8469, 0.9584], ["O", 0.0194, 0.0476, 0.6734], ["O", 0.9614, 0.2032, 0.0047], ["O", 0.6379, 0.9445, 0.8719], ["O", 0.4277, 0.7989, 0.2325], ["O", 0.5518, 0.3302, 0.5167], ["O", 0.316, 0.6852, 0.6983], ["N", 0.4059, 0.3056, 0.7146], ["O", 0.5138, 0.5385, 0.3538], ["O", 0.2005, 0.5826, 0.5334], ["Ti", 0.9514, 0.7065, 0.7883], ["Si", 0.7241, 0.1519, 0.1502], ["N", 0.616, 0.8457, 0.6391], ["O", 0.6307, 0.7133, 0.264], ["O", 0.9504, 0.8745, 0.3658], ["O", 0.1442, 0.0725, 0.472], ["O", 0.016, 0.4074, 0.9548], ["Ti", 0.82, 0.215, 0.4093], ["O", 0.3814, 0.096, 0.8291], ["Si", 0.245, 0.2294, 0.0063], ["Si", 0.9079, 0.9905, 0.7364], ["O", 0.689, 0.5526, 0.4846], ["Si", 0.0372, 0.3307, 0.5588], ["N", 0.6607, 0.5602, 0.9174], ["Si", 0.5396, 0.75, 0.168], ["O", 0.541, 0.2236, 0.9077], ["O", 0.5985, 0.4348, 0.72], ["N", 0.5606, 0.1291, 0.6873], ["O", 0.2163, 0.095, 0.0148], ["Ti", 0.0987, 0.8428, 0.4084], ["O", 0.847, 0.5203, 0.0772], ["O", 0.152, 0.2907, 0.0919], ["Ti", 0.7299, 0.4215, 0.006], ["O", 0.6935, 0.4574, 0.2143], ["O", 0.8815, 0.6683, 0.5439], ["O", 0.4212, 0.5388, 0.9063], ["N", 0.2321, 0.4906, 0.7445], ["Ti", 0.5521, 0.1693, 0.5338], ["O", 0.8008, 0.1532, 0.2651], ["N", 0.9391, 0.8722, 0.8146], ["Si", 0.4738, 0.1946, 0.79], ["O", 0.7828, 0.6995, 0.7338], ["O", 0.1512, 0.4995, 0.3272], ["Ti", 0.1861, 0.9489, 0.9973], ["O", 0.9547, 0.3547, 0.1805], ["O", 0.5881, 0.1255, 0.15], ["O", 0.1788, 0.2925, 0.5626], ["Ti", 0.5986, 0.6636, 0.4093], ["O", 0.5928, 0.8546, 0.0945], ["O", 0.4847, 0.7352, 0.4881], ["Ti", 0.4714, 0.7668, 0.639], ["O", 0.407, 0.1341, 0.4838]]}, "structure_after_r2scan": {"lattice_angstrom": [[11.702, -0.062, 0.068], [-0.062, 12.064, 0.001], [0.068, 0.001, 11.44]], "sites_fractional": [["O", 0.0525, 0.9061, 0.0471], ["Si", 0.0103, 0.3128, 0.0676], ["Ti", 0.9646, 0.5561, 0.0122], ["O", 0.7002, 0.1654, 0.4859], ["O", 0.829, 0.4682, 0.6657], ["O", 0.5441, 0.6489, 0.7244], ["Ti", 0.8455, 0.5156, 0.5137], ["Ti", 0.2583, 0.1856, 0.4566], ["O", 0.2802, 0.4746, 0.135], ["Ti", 0.3956, 0.5594, 0.75], ["O", 0.8565, 0.5745, 0.3216], ["O", 0.2373, 0.919, 0.8566], ["Ti", 0.6985, 0.929, 0.0256], ["Ti", 0.8296, 0.4458, 0.2428], ["Ti", 0.8887, 0.7212, 0.3786], ["O", 0.2996, 0.8855, 0.0986], ["N", 0.3563, 0.2538, 0.0641], ["N", 0.975, 0.704, 0.9639], ["O", 0.0835, 0.6769, 0.721], ["O", 0.5672, 0.422, 0.0361], ["O", 0.9219, 0.5487, 0.8441], ["O", 0.0404, 0.3443, 0.6979], ["Ti", 0.5529, 0.4106, 0.3441], ["N", 0.436, 0.9055, 0.7296], ["O", 0.7394, 0.7752, 0.446], ["N", 0.7352, 0.2758, 0.0619], ["N", 0.017, 0.4644, 0.4937], ["O", 0.8293, 0.8564, 0.0402], ["Ti", 0.3091, 0.3373, 0.1991], ["Ti", 0.923, 0.4076, 0.7894], ["O", 0.2534, 0.0253, 0.6559], ["O", 0.7565, 0.0703, 0.0653], ["O", 0.4224, 0.496, 0.6039], ["Ti", 0.8237, 0.1836, 0.934], ["Si", 0.5437, 0.5451, 0.9789], ["O", 0.2334, 0.6863, 0.1697], ["O", 0.1153, 0.8753, 0.5492], ["Ti", 0.2358, 0.3462, 0.7279], ["Ti", 0.7727, 0.7985, 0.6024], ["O", 0.8107, 0.3749, 0.4104], ["Si", 0.1914, 0.5608, 0.1902], ["Si", 0.3238, 0.9849, 0.7688], ["Ti", 0.5811, 0.97, 0.7389], ["O", 0.2311, 0.8538, 0.3148], ["O", 0.8517, 0.0749, 0.8182], ["O", 0.5305, 0.6451, 0.0704], ["O", 0.8514, 0.9252, 0.6322], ["Si", 0.2995, 0.7986, 0.2069], ["O", 0.0659, 0.5531, 0.13], ["O", 0.2134, 0.275, 0.8664], ["Ti", 0.5142, 0.2702, 0.0752], ["Si", 0.1326, 0.0015, 0.5919], ["N", 0.8068, 0.3242, 0.8568], ["N", 0.051, 0.6847, 0.3901], ["O", 0.2422, 0.2487, 0.3217], ["Si", 0.1985, 0.6199, 0.6752], ["Si", 0.4959, 0.3886, 0.633], ["O", 0.9654, 0.2406, 0.5008], ["Si", 0.1088, 0.5635, 0.4385], ["Ti", 0.683, 0.5626, 0.7428], ["N", 0.4594, 0.3433, 0.2399], ["Si", 0.9533, 0.842, 0.9762], ["O", 0.0324, 0.0384, 0.6824], ["O", 0.9572, 0.2007, 0.007], ["O", 0.6434, 0.9477, 0.8834], ["O", 0.4299, 0.7677, 0.2359], ["O", 0.5394, 0.3308, 0.5085], ["O", 0.3204, 0.6895, 0.7035], ["N", 0.4034, 0.3024, 0.7138], ["O", 0.5046, 0.5455, 0.365], ["O", 0.2011, 0.6006, 0.5364], ["Ti", 0.9478, 0.7051, 0.7975], ["Si", 0.7159, 0.169, 0.1567], ["N", 0.6279, 0.8538, 0.646], ["O", 0.6399, 0.6985, 0.263], ["O", 0.9505, 0.8601, 0.3493], ["O", 0.1478, 0.0786, 0.4743], ["O", 0.0061, 0.4045, 0.9604], ["Ti", 0.8271, 0.2276, 0.4193], ["O", 0.3733, 0.098, 0.8307], ["Si", 0.2319, 0.2251, 0.9967], ["Si", 0.9204, 0.9791, 0.7443], ["O", 0.6892, 0.5623, 0.507], ["Si", 0.0484, 0.3385, 0.5517], ["N", 0.6689, 0.5492, 0.8986], ["Si", 0.5486, 0.7398, 0.169], ["O", 0.5327, 0.228, 0.9117], ["O", 0.6025, 0.4292, 0.7089], ["N", 0.5567, 0.1292, 0.6898], ["O", 0.1972, 0.0966, 0.0073], ["Ti", 0.0962, 0.8315, 0.3958], ["O", 0.8252, 0.5053, 0.0801], ["O", 0.1444, 0.2877, 0.0907], ["Ti", 0.7314, 0.408, 0.9813], ["O", 0.679, 0.4248, 0.2477], ["O", 0.8869, 0.6649, 0.535], ["O", 0.4298, 0.5367, 0.9018], ["N", 0.2348, 0.4975, 0.7458], ["Ti", 0.5499, 0.1726, 0.5348], ["O", 0.796, 0.1754, 0.2707], ["N", 0.949, 0.868, 0.8303], ["Si", 0.4672, 0.1944, 0.7923], ["O", 0.7907, 0.6973, 0.7317], ["O", 0.181, 0.5181, 0.3255], ["Ti", 0.1962, 0.9492, 0.0055], ["O", 0.9475, 0.3508, 0.1875], ["O", 0.5788, 0.1589, 0.1714], ["O", 0.1888, 0.3008, 0.5573], ["Ti", 0.6034, 0.6598, 0.4159], ["O", 0.5938, 0.8549, 0.1099], ["O", 0.4944, 0.7398, 0.4931], ["Ti", 0.4859, 0.773, 0.6461], ["O", 0.4078, 0.1419, 0.4742]]}, "run_times": ["r²SCAN and HSE06 on the channel's crystal in our DFT code (8 atoms): 28 s on 16 vCPUs (AMD EPYC).", "melt, quench and vibrations of the glass with PET-MAD, 6 runs (113 atoms): 1,363 to 2,914 s each on 4 vCPUs (AMD EPYC, Intel Xeon).", "r²SCAN relaxation of the glass in our DFT code, 6 runs (113 atoms): 298 to 844 s each on 16 vCPUs (Intel Xeon).", "levels of the glass in our DFT code, once with HSE06 and twice with dielectric-dependent PBE0, 6 runs (113 atoms): 553 to 2,884 s each on 16 vCPUs (AMD EPYC, Intel Xeon).", "melt and quench of the insulator on the channel with PET-MAD, 10 runs (254 atoms): 646 to 1,513 s each on 16 vCPUs (AMD EPYC, Intel Xeon).", "r²SCAN relaxation of the stack in our DFT code, 10 runs (254 atoms): 183 to 639 s each on 16 vCPUs (AMD EPYC, Intel Xeon)."]}